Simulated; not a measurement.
{"formula": "La2InSn", "space_group": "Amm2", "property": "relaxed structure and formation energy", "method": {"name": "r²SCAN", "program": "dft", "known_error": "On alloys and other crystals with few anions or none in our tests, it missed measured formation enthalpies by 0.05 eV per atom and volumes by 1.5% on average. Its competing phases and elements may have used any of our builds. Put on one zero, their energies agreed within 0.13 meV per atom in nine of ten, but about one magnetic run in fifty ended in another state."}, "notes": ["A learned potential took the relaxation's first steps, and DFT finished it. No distortion of lower symmetry was looked for, except any that an order of spins or orbitals brings, so the crystal may be unstable against one.", "The values with spin–orbit coupling rest on a further run, with no atom moved and the spins started along c. All the others leave it out.", "The hull is built from a list of measured and predicted phases of these elements, in the same method. Most of those were relaxed by a learned potential and then loosely by DFT, which in a few left the potential's cell as it was.", "The states at the Fermi level are averaged over about 0.1 eV.", "A label such as La1 counts that element's sites, in the structure's order.", "The formation energy is relative to double hcp La, tetragonal In and grey Sn.", "r²SCAN puts grey tin, the reference for Sn, about 0.1 eV per atom too far below white tin, the metal (against the real difference in Mehl et al., arXiv:2010.07168). So a metal's formation energy can be about 0.1 eV too high for each Sn atom, as our fit to measured intermetallics also finds, with a wide scatter. That changes its energy above the hull only where elemental Sn is a competing phase.", "r²SCAN can give a metal moments that are too large, or that the real one lacks, and can choose the wrong order."], "caution": "Some of these results are doubtful; see the notes after them.", "values": {"formation_energy_eV_per_atom": -0.818, "energy_above_hull_meV_per_atom": 9, "cohesive_energy_eV_per_atom": 4.2, "band_gap_eV": 0.0, "states_at_fermi_level_per_eV_per_atom": 0.52, "unenhanced_sommerfeld_coefficient_mJ_per_K2_per_mol_of_atoms": 1.23, "density_g_per_cm3": 6.49, "volume_Å3_per_atom": 32.71, "magnetic_order": "ferromagnetic", "kind_of_order_is_decided_in_this_method": false, "net_moment_μB_per_formula_unit": 0.99, "formation_energy_with_spin_orbit_eV_per_atom": -0.823, "band_gap_with_spin_orbit_eV": 0.0, "states_at_fermi_level_with_spin_orbit_per_eV_per_atom": 0.52, "dimensions_of_bonding": 3, "is_polar": true, "nearest_neighbours_Å": {"In–Sn": 2.96, "La–In": 3.37, "La–Sn": 3.38}, "neighbours": {"La1": "4 Sn at 3.38 Å, 3 In (1 at 3.39 and 2 at 3.57 Å) and 6 La (2 at 4.06 and 4 at 4.24 Å)", "La2": "4 In at 3.37 Å, 3 Sn (1 at 3.40 and 2 at 3.56 Å) and 6 La (2 at 4.06 and 4 at 4.24 Å)", "In": "2 Sn at 2.96 Å (100° apart) and 7 La (4 at 3.37, 1 at 3.39 and 2 at 3.57 Å)", "Sn": "2 In at 2.96 Å (100° apart) and 7 La (4 at 3.38, 1 at 3.40 and 2 at 3.56 Å)"}, "lowest_mixture_of_other_formulas": [{"formula": "La4Sn3", "space_group": "I-43d", "share_of_atoms": 0.583, "formation_energy_eV_per_atom": -0.931, "structure_is_by_analogy": true}, {"formula": "La3In5", "space_group": "Cmcm", "share_of_atoms": 0.333, "formation_energy_eV_per_atom": -0.686, "structure_is_by_analogy": true}, {"formula": "LaIn", "space_group": "I4/mmm", "share_of_atoms": 0.083, "formation_energy_eV_per_atom": -0.66, "structure_is_from": "our own calculations"}], "energy_above_that_mixture_meV_per_atom": 9}, "structure": {"cell": {"a": 4.515, "b": 4.8, "c": 12.073}, "sites": [["La", "2a", 0, 0, 0], ["La", "2b", 0.5, 0, 0.279], ["In", "2a", 0, 0, 0.7191], ["Sn", "2b", 0.5, 0, 0.561]], "relaxed_in": "r²SCAN", "before_relaxation": {"source": "a calculated one from the Alexandria database", "space_group": "Amm2", "cell": {"a": 4.505, "b": 4.8, "c": 12.079}, "sites": [["La", "2a", 0, 0, 0], ["La", "2b", 0.5, 0, 0.2775], ["In", "2a", 0, 0, 0.7201], ["Sn", "2b", 0.5, 0, 0.558]]}}, "notes_on_the_results": {"notes": ["A rougher run with slight opposed spins ended close enough in energy to parallel spins that those may not be the lowest, so the kind of order isn't decided.", "Learned potentials relaxed some other structures of this formula and put them higher, and DFT didn't calculate them. The nearest is in space group Fm-3m, and is estimated to lie about 125 meV per atom higher.", "The relaxed crystal is itself among the listed phases, one from Alexandria."]}, "run_times": {"relaxation_and_ground_state": ["The learned potential PET-MAD, first guess at the structure, which DFT may not use (4 atoms): 14 s on 4 vCPUs (AMD EPYC).", "r²SCAN single point, 9 runs: from 10 s (4 atoms, 80 k-points, spin-polarised) to 31 s (8 atoms, 160 k-points, spin-polarised, light settings) on 4 vCPUs (AMD EPYC), summing to 3.1 min.", "r²SCAN single point, 6 runs (spin-polarised, light settings): from 17 s (8 atoms, 256 k-points) to 39 s (8 atoms, 192 k-points) on 16 vCPUs (AMD EPYC), summing to 2.7 min.", "r²SCAN relaxation, 3 runs (4 atoms, 5 steps): from 17 s (288 k-points, spin-polarised) to 54 s (1,600 k-points, spin-polarised) on 16 vCPUs (AMD EPYC), summing to 94 s.", "r²SCAN relaxation (4 atoms, 270 k-points, 7 steps): 26 s on 4 vCPUs (AMD EPYC).", "r²SCAN single point with band energies (4 atoms, 1,600 k-points, bands at 268 k-points, spin-polarised): 33 s on 16 vCPUs (AMD EPYC).", "r²SCAN single point with density of states (4 atoms, 1,404 k-points, spin-polarised): 31 s on 16 vCPUs (AMD EPYC).", "r²SCAN+SOC single point with density of states (4 atoms, 1,404 k-points): 78 s on 16 vCPUs (AMD EPYC).", "Together these used 2.0 vCPU-hours."]}}